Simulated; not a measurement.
{"formula": "MoRhSi", "space_group": "Pnma", "property": "plasma frequency and Fermi velocity", "method": {"name": "r²SCAN", "program": "The DFT code and BoltzTraP2 26.3.1", "known_error": "In our tests on 28 metals, its plasma frequencies missed the measured ones by 13% in the median and were mostly too high, most of all in the magnets Fe and FeSn, at 1.7 and 2.6 times the measured."}, "notes": ["BoltzTraP2 interpolated the bands from 540 irreducible k-points. The sums over the Fermi surface are at 300 K, without spin–orbit coupling. The plasma frequency is Drude's, unscreened. All electrons are taken to have one mean free path λ, which isn't calculated. Correlations that make electrons heavier are left out.", "These are the figures of the magnetic order that is given, and can change much with that order.", "The remaining notes are on the crystal's structure and ground state.", "r²SCAN can give a metal moments that are too large, or that the real one lacks, and can choose the wrong order."], "caution": "The crystal's structure or ground state is in some doubt; see the notes after the results.", "values": {"plasma_frequency_eV": 1.57, "rms_fermi_velocity_1e5_m_per_s": 2.33, "resistivity_times_mean_free_path_1e-16_ohm_m2": 49.2, "lowest_plasma_frequency_eV": 1.33, "highest_plasma_frequency_eV": 1.94, "resistivity_times_mean_free_path_along_best_axis_1e-16_ohm_m2": 34.7, "resistivity_times_mean_free_path_along_worst_axis_1e-16_ohm_m2": 62.8}, "structure": {"cell": {"a": 6.207, "b": 3.792, "c": 7.109}, "sites": [["Mo", "4c", 0.0276, 0.25, 0.1687], ["Rh", "4c", 0.1459, 0.25, 0.5614], ["Si", "4c", 0.2645, 0.25, 0.8752]], "relaxed_in": "r²SCAN", "starting_structure": "a calculated one from the Alexandria database"}, "ground_state": {"method": "r²SCAN", "program": "dft", "energy_above_hull_meV_per_atom": 43, "magnetic_order": "antiferromagnetic", "kind_of_order_is_decided_in_this_method": false}, "notes_on_the_results": {"notes": ["The plasma frequency is 1.94 eV along b, 1.35 along c and 1.33 along a, with a root mean square of 1.57. On their own k-mesh, these sums have 0.24 states per eV and atom at the Fermi level.", "The resistivity times λ is 34.7 × 10⁻¹⁶ Ω m² along b, 61.8 along a and 62.8 along c, with a harmonic mean of 49.2.", "The remaining notes are on the crystal's structure and ground state.", "The magnetic order is undecided, since the lowest states are too close to rank with confidence."]}, "run_times": {"this_property": ["r²SCAN single point with band energies, 5 runs (12 atoms, 528 k-points, spin-polarised): from 24 s (bands at 90 k-points) to 59 s (bands at 540 k-points) on 16 vCPUs (AMD EPYC), summing to 3.8 min.", "BoltzTraP2, band interpolation and Boltzmann transport, 3 runs (12 atoms): from 4 s (10 bands, 216 irreducible k-points) to 5 s (12 bands, 540 irreducible k-points) on 4 vCPUs (AMD EPYC), summing to 14 s.", "Together these used 61 vCPU-minutes."]}}